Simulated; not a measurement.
{"material": "Ru₂Si on InP(001)", "family": "semiconductors under one contact", "design": {"semiconductor": "InP", "face": "(001)", "contact": "Ru2Si"}, "name": "Ru₂Si on InP(001)", "semiconductor": "InP", "semiconductor_face": "(001)", "contact": "Ru2Si", "contact_structure": "Co₂Si type", "contact_space_group": "Pnma", "spin": "none, so any magnetic order is left out", "terminating_element": null, "segregated_element": null, "method": "Periodic cells of alternating semiconductor and contact, each with two interfaces and its own orientation of the contact, which takes the strain. The learned potential PET-MAD chose each cell's endings and arrangement. Our DFT code then relaxed all but the semiconductor's middle in r²SCAN (PAW, 480 eV). A barrier joins r²SCAN's Fermi level to the bulk's HSE06 band edges through the electrostatic potential in that middle, with spin–orbit coupling in the valence edge. It and the interface energy are means of the cell's two interfaces. The interface energy is against the bulk semiconductor and the strained contact, whose strain energy is the learned potential's, at the chemical potentials given, and against the pure element for any added atoms. A relaxation has settled once its forces are under 0.12 eV/Å and the next step promises under 0.03 eV, or once they are under 0.35 eV/Å and two steps have gained under 0.03 eV.", "check_against_measurements": {"summary": "The calculated electron barriers were compared with 84 published values, for cleanly laid metals and a few silicides on 16 semiconductors, and their difference between two semiconductors under one contact was 0.42 eV off (root mean square), or 0.38 eV without two partly finished cases. Diamond, SiC, GaN and ZnO were then set aside, as their barriers had been 0.6 to 1.2 eV off in separate checks of changing the contact, and on the other eleven it was 0.30 eV off, against 0.58 eV for predicting none, with barriers that were 0.16 eV too low on average, and nearly 0.4 eV on ZnS, ZnTe and CdTe. The difference between two contacts on one III–V crystal was worse than predicting none, and so was that between two nitrides or other such compounds on Si or Ge. On Ge, counting a later comparison, six of the seven contacts that were calculated under 0.35 eV measure 0.49 to 0.60. The ordered alloys, InAs, GaSb, AlSb, AlP, BP, BAs, BeTe, CdSe, the polar faces of CdS, compound contacts on any of these but Si and Ge, hole barriers, interface energies and the effect of changing the face are unchecked.", "properties": {"electron barrier": {"bar": "missed, with an error in a change of 0.42 eV, against a bar of 0.40 and 1.50 for predicting no change, once two partly finished cases are counted", "least_change_taken_as_resolved": "0.45 eV"}}, "failed": {"a barrier's change between two contacts on one III–V crystal": "an error in a change of 0.22 eV, against a bar of 0.40 and 0.17 for predicting no change", "a barrier's change between two nitrides or other such compounds on Si or Ge": "an error in a change of 0.36 eV, against a bar of 0.40 and 0.26 for predicting no change"}}, "notes": ["with one cell, the barrier is that of the arrangement found, and another search could give a different one", "every interface is clean and at 0 K; the search lets the outer 3 to 4 Å of each crystal mix, which for a reactive metal can take up most or all of the contact, as that may be only 11 Å thick", "the search is short and can miss the lowest arrangement, and the barriers have no image lowering or band bending", "the k-mesh is shifted to leave out the zone's centre, so states at a band's very edge aren't sampled; a negative barrier means that the Fermi level lies in the band, and its size is rough", "VASP supplied the band edges' small steps from the k-mesh to the true extrema, and the spin–orbit shift"], "caution": "Some of these results are doubtful; see the notes after them.", "electron_barrier_eV": 0.39, "hole_barrier_eV": 0.94, "hse06_band_gap_eV": 1.34, "interface_energy_J_per_m2": 0.59, "values_are": "means over the cells", "cells_without_a_result": 0, "barrier_standard_error_eV": 0.14, "barrier_standard_error_is": "from the 0.14 eV by which such a contact's cells usually scatter", "chemical_potentials_against_the_elements_eV": {"In": -0.38, "P": -0.38, "Ru": -0.3, "Si": -0.6}, "cells": [{"contact_face": "(001)", "contact_strains_percent": [6.4, -6.8], "area_angstrom2": 104.6, "formula": "In48P54Ru103Si50", "electron_barrier_eV": 0.39, "hole_barrier_eV": 0.94, "interface_energy_J_per_m2": 0.59, "k_mesh": [4, 2, 1], "largest_force_eV_per_angstrom": 0.072, "relaxation_settled": true, "thickest_mixed_layer_angstrom": 0.5, "contact_atoms": 153, "contact_atoms_over_3.6_angstrom_from_the_semiconductors": 109, "structure_from_the_learned_potential": {"lattice_angstrom": [[4.174, 8.349, 0.0], [-8.349, 8.349, 0.0], [-0.718, 0.249, 44.077]], "species": ["Ru", "Ru", "Ru", "Ru", "Ru", "Si", "Si", "Si", "Si", "Si", "Ru", "Ru", "Ru", "Ru", "Ru", "Ru", "Ru", "Ru", "Ru", "Ru", "Si", "Si", "Si", "Si", "Si", "Ru", "Ru", "Ru", "Ru", "Ru", "P", "P", "P", "Ru", "Ru", "P", "P", "P", "In", "In", "In", "In", "In", "In", "P", "P", "P", "P", "P", "P", "In", "In", "In", "In", "In", "In", "P", "P", "P", "P", "P", "P", "In", "In", "In", "In", "In", "In", "P", "P", "P", "P", "P", "P", "In", "In", "In", "In", "In", "In", "P", "P", "P", "P", "P", "P", "In", "In", "In", "In", "In", "In", "P", "P", "P", "P", "P", "P", "In", "In", "In", "In", "In", "In", "P", "P", "P", "P", "P", "P", "In", "In", "In", "In", "In", "In", "P", "P", "P", "P", "P", "P", "In", "In", "In", "In", "In", "In", "P", "P", "Ru", "P", "P", "P", "Ru", "P", "Ru", "Ru", "Ru", "Ru", "Si", "Si", "Si", "Si", "Si", "Ru", "Ru", "Ru", "Ru", "Ru", "Ru", "Ru", "Ru", "Ru", "Ru", "Si", "Si", "Si", "Si", "Si", "Ru", "Ru", "Ru", "Ru", "Ru", "Ru", "Ru", "Ru", "Ru", "Ru", "Si", "Si", "Si", "Si", "Si", "Ru", "Ru", "Ru", "Ru", "Ru", "Ru", "Ru", "Ru", "Ru", "Ru", "Si", "Si", "Si", "Si", "Si", "Ru", "Ru", "Ru", "Ru", "Ru", "Ru", "Ru", "Ru", "Ru", "Ru", "Si", "Si", "Si", "Si", "Si", "Ru", "Ru", "Ru", "Ru", "Ru", "Ru", "Ru", "Ru", "Ru", "Ru", "Si", "Si", "Si", "Si", "Si", "Ru", "Ru", "Ru", "Ru", "Ru", "Ru", "Ru", "Ru", "Ru", "Ru", "Si", "Si", "Si", "Si", "Si", "Ru", "Ru", "Ru", "Ru", "Ru", "Ru", "Ru", "Ru", "Ru", "Ru", "Si", "Si", "Si", "Si", "Si", "Ru", "Ru", "Ru", "Ru", "Ru"], "cartesian_positions_angstrom": [[0.861, 6.06, -16.072], [-5.092, 9.54, -16.061], [-4.262, 16.188, -16.044], [-2.595, 4.398, -16.022], [-1.64, 11.348, -16.019], [-3.93, 7.389, -15.663], [-6.38, 12.21, -15.59], [-1.445, 2.22, -15.517], [-3.059, 13.984, -15.449], [-0.66, 9.067, -15.57], [-1.644, 6.909, -15.264], [0.824, 1.898, -14.88], [-4.102, 11.926, -14.794], [1.637, 8.509, -14.796], [-4.88, 5.393, -14.659], [-2.894, 9.411, -14.446], [2.891, 6.002, -14.328], [-0.378, 4.399, -14.318], [-6.367, 7.901, -14.15], [0.377, 11.042, -14.15], [-5.166, 9.94, -13.737], [3.795, 8.103, -13.652], [0.501, 6.499, -13.669], [-2.61, 4.689, -13.602], [-1.865, 11.742, -13.574], [-0.665, 8.475, -13.199], [-6.299, 11.914, -12.95], [-1.236, 1.971, -12.959], [-2.982, 13.778, -12.908], [-3.055, 6.89, -12.943], [-5.219, 6.604, -12.688], [-7.306, 9.694, -12.554], [0.807, 9.841, -12.222], [-3.688, 10.958, -12.225], [2.006, 7.598, -12.179], [-2.642, 8.998, -12.215], [-5.146, 13.772, -12.161], [-0.101, 3.864, -12.145], [-1.965, 6.334, -10.585], [-2.418, 14.46, -10.371], [-5.676, 10.532, -10.398], [1.043, 5.809, -10.422], [-2.006, 2.23, -10.204], [-2.471, 10.54, -9.909], [2.174, 8.258, -9.157], [-6.218, 8.313, -9.045], [-2.115, 4.33, -8.847], [2.008, 4.094, -8.772], [-2.029, 8.305, -8.821], [-2.081, 12.644, -8.628], [0.023, -0.002, -7.55], [-0.055, 4.129, -7.3], [0.138, 8.336, -7.485], [0.06, 12.531, -7.276], [-4.186, 8.294, -7.426], [-4.271, 12.59, -7.271], [-0.017, 2.01, -5.922], [0.015, 6.279, -5.924], [0.025, 10.385, -5.92], [-4.17, 6.282, -5.866], [-4.188, 10.411, -5.93], [-4.177, 14.7, -5.902], [-6.262, 6.262, -4.428], [-6.262, 10.436, -4.428], [2.087, 6.262, -4.428], [-2.087, 2.087, -4.428], [-2.087, 6.262, -4.428], [-2.087, 10.436, -4.428], [-6.262, 8.349, -2.952], [2.087, 4.174, -2.952], [2.087, 8.349, -2.952], [-2.087, 4.174, -2.952], [-2.087, 8.349, -2.952], [-2.087, 12.524, -2.952], [0.0, 12.524, -1.476], [-4.174, 8.349, -1.476], [-4.174, 12.524, -1.476], [0.0, 0.0, -1.476], [0.0, 4.174, -1.476], [0.0, 8.349, -1.476], [-4.174, 6.262, 0.0], [-4.174, 10.436, 0.0], [-4.174, 14.611, 0.0], [0.0, 2.087, 0.0], [0.0, 6.262, 0.0], [0.0, 10.436, 0.0], [-2.087, 2.087, 1.476], [-2.087, 6.262, 1.476], [-2.087, 10.436, 1.476], [-2.087, 14.611, 1.476], [-6.262, 10.436, 1.476], [2.087, 6.262, 1.476], [-2.087, 4.174, 2.952], [-2.087, 8.349, 2.952], [-2.087, 12.524, 2.952], [-6.262, 8.349, 2.952], [2.087, 4.174, 2.952], [2.087, 8.349, 2.952], [0.0, 0.0, 4.428], [0.0, 4.174, 4.428], [0.0, 8.349, 4.428], [-4.174, 4.174, 4.428], [-4.174, 8.349, 4.428], [-4.174, 12.524, 4.428], [0.025, 2.089, 5.903], [-0.066, 6.275, 5.908], [-0.023, 10.42, 5.937], [-4.136, 6.262, 5.886], [-4.163, 10.434, 5.919], [-4.18, 14.608, 5.906], [-2.041, 14.605, 7.323], [-6.243, 10.513, 7.41], [2.036, 6.27, 7.331], [-2.066, 2.05, 7.356], [-2.126, 6.292, 7.456], [-2.117, 10.374, 7.446], [-1.758, 4.139, 8.815], [-1.875, 12.507, 8.814], [-6.403, 8.351, 8.779], [1.87, 8.323, 8.843], [-6.108, 12.621, 8.887], [-2.387, 8.344, 9.057], [-3.845, 4.015, 10.164], [3.984, 7.971, 10.215], [-3.926, 13.1, 10.298], [-0.245, 7.996, 10.427], [0.258, 4.322, 10.541], [-4.582, 8.606, 10.58], [0.617, 1.896, 11.878], [-1.477, 13.391, 12.072], [-6.619, 7.032, 12.075], [-4.132, 11.293, 12.133], [-0.123, 10.181, 12.21], [1.758, 7.424, 12.454], [-0.007, 6.16, 12.522], [-2.168, 5.63, 12.559], [-3.696, 4.002, 12.856], [-5.672, 9.79, 12.785], [3.572, 8.475, 12.856], [-2.095, 11.447, 13.141], [1.156, 4.357, 13.497], [-2.004, 2.361, 13.492], [-4.682, 7.768, 13.527], [-3.941, 14.434, 13.543], [-1.522, 9.186, 13.718], [0.869, 8.799, 14.078], [-4.834, 12.216, 14.098], [0.286, 2.284, 14.152], [-2.489, 7.11, 14.203], [-1.447, 13.906, 14.294], [-1.295, 4.588, 14.534], [2.196, 6.388, 14.487], [-6.9, 8.021, 14.679], [-3.589, 9.696, 14.842], [-0.376, 11.31, 15.265], [-5.899, 10.135, 15.337], [-2.666, 11.891, 15.524], [3.35, 8.333, 15.484], [-0.004, 6.407, 15.506], [-3.45, 4.995, 15.544], [1.272, 4.08, 15.918], [-3.775, 14.038, 15.904], [-1.932, 2.175, 15.888], [-4.481, 7.292, 16.005], [-1.104, 8.7, 15.974], [0.584, 1.408, 16.778], [-1.992, 6.311, 16.798], [-4.584, 11.451, 16.798], [1.381, 7.937, 16.734], [-1.294, 13.333, 16.938], [-0.652, 3.649, 17.191], [-3.092, 8.689, 17.226], [-5.628, 13.657, 17.297], [0.336, 10.06, 17.304], [-6.59, 7.244, 17.077], [-5.367, 9.094, 17.972], [0.428, 5.7, 17.997], [-1.981, 10.748, 17.828], [-4.602, 15.744, 17.986], [-3.009, 3.93, 17.869], [-6.676, 11.557, 18.559], [-0.836, 8.158, 18.567], [-3.353, 13.225, 18.544], [2.54, 9.85, 18.514], [-4.093, 6.575, 18.587], [-7.69, 9.454, 19.239], [-1.851, 6.061, 19.276], [-4.374, 11.167, 19.247], [1.448, 7.832, 19.271], [-1.03, 12.841, 19.272], [-0.792, 3.865, 19.64], [-3.21, 8.988, 19.662], [2.579, 5.595, 19.725], [0.067, 10.53, 19.708], [-6.569, 7.226, 19.64], [-5.753, 9.766, 20.558], [0.09, 6.389, 20.584], [-2.417, 11.454, 20.525], [3.42, 8.083, 20.567], [-3.256, 4.657, 20.545], [1.192, 4.14, 20.94], [-1.306, 9.179, 21.029], [-3.777, 14.178, 20.946], [-2.124, 2.426, 20.939], [-4.637, 7.575, 20.953], [0.155, 2.089, 21.676], [-2.377, 7.094, 21.661], [-4.852, 12.121, 21.71], [0.98, 8.751, 21.719], [-1.486, 13.819, 21.668], [-1.1, 4.58, 22.268], [-3.577, 9.638, 22.281], [2.243, 6.266, 22.312], [-0.288, 11.262, 22.32], [-6.947, 7.94, 22.261], [-5.87, 9.992, 23.02], [-0.042, 6.63, 23.028], [-2.554, 11.731, 23.012], [3.28, 8.318, 23.038], [-3.382, 4.994, 22.967], [1.353, 3.88, 23.406], [-1.164, 8.858, 23.452], [-3.651, 13.937, 23.401], [-2.011, 2.21, 23.412], [-4.512, 7.272, 23.427], [0.492, 1.402, 24.271], [-2.013, 6.374, 24.267], [-4.482, 11.383, 24.333], [1.313, 8.033, 24.349], [-1.141, 13.172, 24.279], [-0.634, 3.653, 24.672], [-3.136, 8.69, 24.676], [-5.602, 13.624, 24.707], [0.25, 10.221, 24.758], [-6.466, 6.996, 24.751], [-5.441, 9.041, 25.42], [0.464, 5.673, 25.433], [-1.995, 10.762, 25.408], [-4.583, 15.709, 25.43], [-2.932, 3.995, 25.422], [-6.686, 11.54, 26.005], [-0.916, 8.13, 26.118], [-3.296, 13.263, 25.984], [2.531, 9.883, 26.008], [-4.069, 6.609, 26.091], [-7.724, 9.425, 26.724], [-1.813, 5.928, 26.684], [-4.449, 11.392, 26.911], [1.396, 7.902, 26.817], [-1.014, 12.882, 26.675], [-0.748, 3.823, 27.138], [-3.32, 9.184, 27.034], [2.657, 5.541, 27.182], [0.111, 10.524, 27.208], [-6.621, 7.21, 27.231]]}, "structure_relaxed_in_r2scan": {"lattice_angstrom": [[4.174, 8.349, 0.0], [-8.349, 8.349, 0.0], [-0.71, 0.246, 44.01]], "species": ["Ru", "Ru", "Ru", "Ru", "Ru", "Si", "Si", "Si", "Si", "Si", "Ru", "Ru", "Ru", "Ru", "Ru", "Ru", "Ru", "Ru", "Ru", "Ru", "Si", "Si", "Si", "Si", "Si", "Ru", "Ru", "Ru", "Ru", "Ru", "P", "P", "P", "Ru", "Ru", "P", "P", "P", "In", "In", "In", "In", "In", "In", "P", "P", "P", "P", "P", "P", "In", "In", "In", "In", "In", "In", "P", "P", "P", "P", "P", "P", "In", "In", "In", "In", "In", "In", "P", "P", "P", "P", "P", "P", "In", "In", "In", "In", "In", "In", "P", "P", "P", "P", "P", "P", "In", "In", "In", "In", "In", "In", "P", "P", "P", "P", "P", "P", "In", "In", "In", "In", "In", "In", "P", "P", "P", "P", "P", "P", "In", "In", "In", "In", "In", "In", "P", "P", "P", "P", "P", "P", "In", "In", "In", "In", "In", "In", "P", "P", "Ru", "P", "P", "P", "Ru", "P", "Ru", "Ru", "Ru", "Ru", "Si", "Si", "Si", "Si", "Si", "Ru", "Ru", "Ru", "Ru", "Ru", "Ru", "Ru", "Ru", "Ru", "Ru", "Si", "Si", "Si", "Si", "Si", "Ru", "Ru", "Ru", "Ru", "Ru", "Ru", "Ru", "Ru", "Ru", "Ru", "Si", "Si", "Si", "Si", "Si", "Ru", "Ru", "Ru", "Ru", "Ru", "Ru", "Ru", "Ru", "Ru", "Ru", "Si", "Si", "Si", "Si", "Si", "Ru", "Ru", "Ru", "Ru", "Ru", "Ru", "Ru", "Ru", "Ru", "Ru", "Si", "Si", "Si", "Si", "Si", "Ru", "Ru", "Ru", "Ru", "Ru", "Ru", "Ru", "Ru", "Ru", "Ru", "Si", "Si", "Si", "Si", "Si", "Ru", "Ru", "Ru", "Ru", "Ru", "Ru", "Ru", "Ru", "Ru", "Ru", "Si", "Si", "Si", "Si", "Si", "Ru", "Ru", "Ru", "Ru", "Ru", "Ru", "Ru", "Ru", "Ru", "Ru", "Si", "Si", "Si", "Si", "Si", "Ru", "Ru", "Ru", "Ru", "Ru"], "cartesian_positions_angstrom": [[0.858, 6.016, -16.037], [-5.094, 9.559, -16.002], [-4.244, 16.151, -15.987], [-2.57, 4.398, -15.98], [-1.673, 11.36, -15.988], [-3.921, 7.42, -15.647], [-6.379, 12.183, -15.535], [-1.484, 2.25, -15.475], [-3.073, 13.982, -15.474], [-0.665, 9.095, -15.553], [-1.636, 6.931, -15.326], [0.791, 1.894, -14.846], [-4.105, 11.946, -14.756], [1.634, 8.508, -14.807], [-4.873, 5.414, -14.659], [-2.918, 9.49, -14.412], [2.859, 6.003, -14.293], [-0.392, 4.411, -14.251], [-6.372, 7.934, -14.094], [0.35, 11.059, -14.117], [-5.189, 9.965, -13.658], [3.776, 8.121, -13.623], [0.478, 6.53, -13.659], [-2.644, 4.675, -13.567], [-1.852, 11.783, -13.507], [-0.658, 8.509, -13.219], [-6.335, 11.926, -12.919], [-1.291, 1.941, -12.929], [-2.96, 13.807, -12.921], [-3.032, 6.9, -12.978], [-5.184, 6.622, -12.69], [-7.346, 9.682, -12.491], [0.711, 9.926, -12.121], [-3.692, 10.996, -12.189], [1.995, 7.615, -12.147], [-2.626, 9.018, -12.232], [-5.119, 13.732, -12.144], [-0.139, 3.823, -12.093], [-2.023, 6.316, -10.586], [-2.392, 14.497, -10.373], [-5.672, 10.529, -10.396], [1.023, 5.783, -10.424], [-1.97, 2.204, -10.18], [-2.384, 10.54, -9.93], [2.186, 8.209, -9.198], [-6.197, 8.333, -9.039], [-2.122, 4.32, -8.845], [2.003, 4.087, -8.777], [-2.013, 8.289, -8.823], [-2.081, 12.658, -8.643], [0.024, -0.011, -7.562], [-0.054, 4.13, -7.292], [0.163, 8.319, -7.503], [0.058, 12.522, -7.273], [-4.169, 8.292, -7.421], [-4.267, 12.59, -7.286], [-0.022, 2.001, -5.921], [0.016, 6.28, -5.915], [0.022, 10.372, -5.926], [-4.169, 6.278, -5.865], [-4.186, 10.413, -5.931], [-4.177, 14.698, -5.902], [-6.262, 6.262, -4.428], [-6.262, 10.436, -4.428], [2.087, 6.262, -4.428], [-2.087, 2.087, -4.428], [-2.087, 6.262, -4.428], [-2.087, 10.436, -4.428], [-6.262, 8.349, -2.952], [2.087, 4.174, -2.952], [2.087, 8.349, -2.952], [-2.087, 4.174, -2.952], [-2.087, 8.349, -2.952], [-2.087, 12.524, -2.952], [0.0, 12.524, -1.476], [-4.174, 8.349, -1.476], [-4.174, 12.524, -1.476], [0.0, 0.0, -1.476], [0.0, 4.174, -1.476], [0.0, 8.349, -1.476], [-4.174, 6.262, 0.0], [-4.174, 10.436, 0.0], [-4.174, 14.611, 0.0], [0.0, 2.087, 0.0], [0.0, 6.262, 0.0], [0.0, 10.436, 0.0], [-2.087, 2.087, 1.476], [-2.087, 6.262, 1.476], [-2.087, 10.436, 1.476], [-2.087, 14.611, 1.476], [-6.262, 10.436, 1.476], [2.087, 6.262, 1.476], [-2.087, 4.174, 2.952], [-2.087, 8.349, 2.952], [-2.087, 12.524, 2.952], [-6.262, 8.349, 2.952], [2.087, 4.174, 2.952], [2.087, 8.349, 2.952], [0.0, 0.0, 4.428], [0.0, 4.174, 4.428], [0.0, 8.349, 4.428], [-4.174, 4.174, 4.428], [-4.174, 8.349, 4.428], [-4.174, 12.524, 4.428], [0.001, 2.088, 5.881], [-0.08, 6.275, 5.903], [-0.027, 10.418, 5.931], [-4.142, 6.262, 5.89], [-4.161, 10.43, 5.907], [-4.181, 14.605, 5.908], [-2.039, 14.6, 7.343], [-6.263, 10.514, 7.361], [2.02, 6.255, 7.323], [-2.076, 2.048, 7.355], [-2.136, 6.288, 7.47], [-2.114, 10.356, 7.451], [-1.805, 4.123, 8.838], [-1.894, 12.49, 8.827], [-6.408, 8.38, 8.753], [1.896, 8.317, 8.842], [-6.14, 12.583, 8.845], [-2.386, 8.33, 9.098], [-3.886, 4.022, 10.204], [4.012, 7.91, 10.208], [-3.967, 13.159, 10.234], [-0.201, 7.977, 10.399], [0.24, 4.254, 10.51], [-4.635, 8.596, 10.594], [0.633, 1.853, 11.884], [-1.458, 13.404, 12.097], [-6.549, 7.083, 12.119], [-4.152, 11.394, 12.099], [-0.192, 10.214, 12.226], [1.737, 7.446, 12.426], [0.029, 6.087, 12.493], [-2.136, 5.617, 12.591], [-3.678, 4.013, 12.927], [-5.658, 9.857, 12.842], [3.605, 8.395, 12.886], [-2.129, 11.478, 13.178], [1.189, 4.311, 13.47], [-2.038, 2.377, 13.528], [-4.656, 7.831, 13.542], [-3.915, 14.479, 13.555], [-1.582, 9.245, 13.798], [0.818, 8.81, 14.053], [-4.819, 12.271, 14.105], [0.254, 2.269, 14.141], [-2.482, 7.115, 14.22], [-1.486, 13.958, 14.313], [-1.264, 4.594, 14.569], [2.175, 6.392, 14.473], [-6.841, 8.052, 14.731], [-3.605, 9.697, 14.999], [-0.356, 11.269, 15.32], [-5.927, 10.224, 15.391], [-2.645, 11.905, 15.542], [3.394, 8.3, 15.47], [0.025, 6.376, 15.584], [-3.43, 4.961, 15.571], [1.263, 4.085, 15.889], [-3.759, 14.095, 15.917], [-1.918, 2.116, 15.886], [-4.462, 7.234, 16.027], [-1.064, 8.673, 16.006], [0.557, 1.417, 16.793], [-1.998, 6.33, 16.818], [-4.581, 11.578, 16.826], [1.419, 7.924, 16.731], [-1.279, 13.32, 16.922], [-0.633, 3.585, 17.213], [-3.044, 8.603, 17.271], [-5.652, 13.71, 17.281], [0.36, 10.019, 17.341], [-6.567, 7.262, 17.122], [-5.316, 9.114, 17.924], [0.416, 5.656, 17.999], [-1.979, 10.731, 17.778], [-4.585, 15.738, 18.001], [-2.988, 3.902, 17.854], [-6.662, 11.542, 18.538], [-0.805, 8.113, 18.627], [-3.298, 13.247, 18.561], [2.55, 9.801, 18.544], [-4.082, 6.559, 18.631], [-7.681, 9.479, 19.272], [-1.85, 6.03, 19.287], [-4.362, 11.214, 19.239], [1.466, 7.788, 19.294], [-1.006, 12.833, 19.281], [-0.796, 3.847, 19.646], [-3.216, 9.05, 19.65], [2.572, 5.594, 19.71], [0.044, 10.566, 19.696], [-6.56, 7.315, 19.635], [-5.731, 9.814, 20.545], [0.108, 6.308, 20.594], [-2.406, 11.455, 20.523], [3.444, 8.059, 20.575], [-3.223, 4.607, 20.561], [1.209, 4.091, 20.909], [-1.323, 9.225, 21.043], [-3.76, 14.204, 20.907], [-2.134, 2.391, 20.928], [-4.641, 7.654, 20.963], [0.133, 2.101, 21.671], [-2.389, 7.131, 21.6], [-4.85, 12.178, 21.684], [0.951, 8.75, 21.685], [-1.472, 13.885, 21.622], [-1.13, 4.584, 22.301], [-3.581, 9.7, 22.305], [2.221, 6.278, 22.308], [-0.305, 11.304, 22.362], [-6.939, 8.012, 22.27], [-5.865, 10.028, 23.032], [-0.048, 6.609, 23.022], [-2.563, 11.804, 22.986], [3.3, 8.266, 23.056], [-3.396, 5.034, 22.959], [1.363, 3.853, 23.382], [-1.138, 8.823, 23.44], [-3.63, 13.972, 23.372], [-1.99, 2.132, 23.396], [-4.492, 7.277, 23.422], [0.482, 1.401, 24.272], [-2.037, 6.435, 24.249], [-4.474, 11.448, 24.33], [1.306, 8.026, 24.332], [-1.158, 13.238, 24.272], [-0.62, 3.614, 24.648], [-3.134, 8.73, 24.641], [-5.589, 13.621, 24.655], [0.26, 10.189, 24.736], [-6.465, 7.051, 24.715], [-5.414, 9.059, 25.401], [0.475, 5.631, 25.388], [-1.974, 10.763, 25.356], [-4.571, 15.67, 25.418], [-2.904, 3.954, 25.34], [-6.683, 11.514, 25.99], [-0.891, 8.106, 26.15], [-3.256, 13.271, 25.984], [2.52, 9.843, 26.011], [-4.049, 6.604, 26.099], [-7.731, 9.43, 26.716], [-1.79, 5.884, 26.611], [-4.472, 11.426, 26.877], [1.441, 7.833, 26.786], [-0.97, 12.842, 26.637], [-0.739, 3.81, 27.115], [-3.306, 9.209, 27.014], [2.628, 5.532, 27.144], [0.091, 10.574, 27.166], [-6.615, 7.268, 27.209]]}}], "notes_on_the_results": {"notes": ["in cell 1 the two interfaces together are rich in the semiconductor's anions, as the search could choose among a face's endings and add atoms; a real contact with fewer to draw on could have another barrier", "the chemical potentials given are in the middle of the range that the two crystals allow; the search could add or remove atoms at those, as if from a reservoir, and the interface energy includes what that gained; had the two crystals been their only source, with pure elements left over, the same cells would give about 0.8 J/m², or less if those elements reacted in turn"]}, "run_times": ["structure search with the learned potential PET-MAD (255 atoms): 1,598 s on 16 vCPUs (AMD EPYC).", "r²SCAN relaxation in our DFT code (255 atoms): 283 s on 60 vCPUs (AMD EPYC).", "r²SCAN single point in our DFT code (255 atoms): 1,016 s on 60 vCPUs (AMD EPYC)."]}